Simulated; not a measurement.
{"material": "Au₂Ga with Ni on 3 of 16 Au sites and Al on 1 of 8 Ga sites", "family": "alloyed compounds of solder joints and wire bonds", "design": {"compound": "Au2Ga", "pad_additive": "Ni", "pad_percent": 20, "solder_additive": "Al", "solder_percent": 10}, "formula": "Au13Ni3Ga7Al", "started_from": "a measured structure of the plain compound (Pušelj and Schubert, Journal of the Less Common Metals, 1974; Crystallography Open Database 1510410)", "space_group_of_that_start": "Cmc2_1", "method": "r²SCAN, at 0 K, with the cell and atoms relaxed and without spin–orbit coupling", "check_against_measurements": {"summary": "For plain compounds the change of volume passed its check against diffraction, where differences between two missed by 1.6 percentage points (root mean square, 106 crystals), or 2.1 for those of Fe and Co (19). So did an additive's effect on it in alloys without Fe or Co, missing by 0.8 in 10 series. The heat was compared with calorimetry on 52 crystals, and on 11 additions, whose effects it missed by 3.7 kJ for each mole of atoms, against a bar of 2.5, and the energy above rivals is unchecked.", "properties": {"change of volume": {"bar": "missed, with an error in an additive's effect of 1.01 percentage points in alloys with Fe or Co, the only ones that missed, against a bar of 1 and 1.7 for predicting no change", "least_change_taken_as_resolved": "2.2 percentage points"}, "heat of reaction": {"bar": "missed, with an error in a change of 11 kJ for each mole of atoms, against a bar of 8 and 27 for predicting no change", "least_change_taken_as_resolved": "11.1 kJ/mol of atoms"}}}, "warnings": "The compound is in the lowest of the ordered structures that were tried, which isn't always the one that is known, and it may form only when hot or under pressure. Most measured compounds of Cu, Ni, Fe and Co give out more heat than is calculated, so a positive heat needn't mean that one doesn't form. The rivals are the elements and a list of binary compounds, calculated in the same way, with no solid solutions or ternary compounds. Phonons aren't tested.", "volume_change_on_forming_from_the_solid_elements_percent": -5.54, "heat_of_formation_kJ_per_mole_of_atoms": -15.95, "energy_above_its_rivals_kJ_per_mole_of_atoms": 5.59, "rivals_lowest_mixture_by_shares_of_the_atoms": {"Au": 0.271, "Au4Al": 0.208, "AuGa": 0.208, "Ni2Ga3": 0.312}, "largest_move_of_an_atom_on_relaxing_angstrom": 0.46, "largest_strain_of_the_cells_shape_percent": 4.1, "passes_the_test_of_stability": true, "test_of_stability": "On relaxing, no atom moves by over 0.6 Å and the cell's shape strains by at most 12%. The crystal also lies at most 5 kJ for each mole of atoms above its rivals, or, if the compound without additives already lies above its own rivals, at most 5 kJ more than that.", "volume_cubic_angstrom_per_atom": 16.129, "density_g_per_cm3": 13.949, "structure_before_relaxing": {"cell_angstrom": [[6.3211, 0.0, 0.0], [3.1605, 6.9148, 0.0], [1.5803, 0.0, 8.9031]], "symbols": ["Au", "Au", "Au", "Au", "Au", "Au", "Au", "Au", "Al", "Ga", "Ga", "Ga", "Ni", "Au", "Au", "Au", "Ni", "Au", "Ni", "Au", "Ga", "Ga", "Ga", "Ga"], "fractional_positions": [[0.9825, 0.0, 0.07], [0.2675, 0.5, 0.93], [0.7075, 0.406, 0.358], [0.1365, 0.906, 0.642], [0.5615, 0.548, 0.658], [0.6405, 0.048, 0.342], [0.704, 0.18, 0.824], [0.366, 0.68, 0.176], [0.51, 0.771, 0.418], [0.469, 0.271, 0.582], [0.377, 0.807, 0.878], [0.566, 0.307, 0.122], [0.4825, 0.0, 0.07], [0.7675, 0.5, 0.93], [0.2075, 0.406, 0.358], [0.6365, 0.906, 0.642], [0.0615, 0.548, 0.658], [0.1405, 0.048, 0.342], [0.204, 0.18, 0.824], [0.866, 0.68, 0.176], [0.01, 0.771, 0.418], [0.969, 0.271, 0.582], [0.877, 0.807, 0.878], [0.066, 0.307, 0.122]]}, "structure_after_relaxing": {"cell_angstrom": [[6.5617, -0.0041, 0.0445], [3.2775, 6.7886, -0.038], [1.707, -0.0788, 8.6997]], "symbols": ["Au", "Au", "Au", "Au", "Au", "Au", "Au", "Au", "Al", "Ga", "Ga", "Ga", "Ni", "Au", "Au", "Au", "Ni", "Au", "Ni", "Au", "Ga", "Ga", "Ga", "Ga"], "fractional_positions": [[0.97514, 0.01676, 0.05383], [0.25338, 0.52545, 0.90654], [0.72042, 0.39578, 0.33887], [0.1489, 0.89241, 0.66583], [0.58939, 0.54257, 0.64652], [0.64419, 0.04983, 0.33303], [0.66726, 0.17376, 0.82592], [0.36249, 0.68107, 0.17057], [0.51753, 0.76776, 0.40562], [0.43175, 0.29969, 0.58618], [0.3965, 0.82276, 0.89228], [0.53431, 0.30487, 0.11544], [0.49317, -0.00499, 0.07443], [0.79846, 0.46247, 0.91959], [0.17341, 0.4161, 0.36584], [0.61135, 0.91328, 0.63559], [0.04272, 0.55918, 0.66512], [0.14726, 0.04567, 0.34548], [0.23469, 0.17535, 0.83701], [0.86232, 0.68058, 0.16506], [0.00852, 0.77707, 0.44559], [1.00698, 0.26252, 0.62277], [0.84324, 0.80092, 0.87671], [0.11265, 0.2871, 0.1063]]}, "additives_sites": "One ordered arrangement, the lowest that the learned potential PET-MAD found on relaxing candidates. It also gave the starting volume.", "run_times": ["search of arrangements with the learned potential PET-MAD (24 atoms): 89 s on 16 vCPUs (Intel Xeon).", "r²SCAN relaxation of the cell (24 atoms): 1,458 s on 16 vCPUs (AMD EPYC).", "r²SCAN relaxation of the cell (24 atoms): 489 s on 60 vCPUs (AMD EPYC).", "r²SCAN bands in the DFT code (24 atoms): 63 s on 60 vCPUs (AMD EPYC)."]}